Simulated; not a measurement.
{"formula": "DyPS4", "space_group": "I4_1/acd", "property": "orbital make-up of the electronic states", "method": {"name": "r²SCAN, with Löwdin's projections of the states", "program": "our DFT code", "known_error": "In our tests on 61 crystals, our DFT code and VASP agreed within 0.05 eV on a centre and 1 point on a share nine times in ten, but another choice of orbitals often changes a share by 10 to 60% of itself, and typically moves a centre by 0.1 eV, or by 0.3 for an early metal's d and 0.7 for a metal's p."}, "notes": ["Our DFT code projects the states on free atoms' orbitals, made orthogonal by Löwdin's method, and our own script averages over energy, so counts and shares are approximate.", "A shell's centre is the mean energy of the middle 80% of its filled states, over all its element's atoms, and its marks are the means around their 10% and 90% points. Its count includes its share of the bonds, so a formally empty shell has one too.", "Energies are from the valence-band top, and states are counted down to −17 eV. A shell may have gaps between its marks, so its centre is a mean and needn't be a level. Weight in a distant band can pull a mark far out, and the centre too.", "The shares of the highest filled and the lowest empty state are means over any states that are degenerate with them. Those within 0.3 eV can differ, since a flatter band nearby can outweigh that state.", "The rest of the states lies in shells that aren't named, such as most elements' outer s, or in no orbital, as between the atoms. Most metals' empty p shells aren't projected on, so their neighbours' counts and shares take in part of that weight.", "The d shell of Dy is wide enough to take in part of the neighbours' states, so its weight in the filled states can be too high.", "The remaining notes are on the crystal's structure and ground state.", "Dy is calculated as trivalent, with its 4f electrons held in the core, so their moment and levels are left out. Its PAW file is pslibrary's, regenerated with an added f projector that was set by agreement with VASP.", "The gap in r²SCAN is usually too narrow, but the 4f levels that are left out, above all Pr's and Tb's, can really lie inside a wide gap, and make the real one narrower still."], "structure": {"origin_choice": 2, "cell": {"a": 10.723, "c": 19.05}, "sites": [["Dy", "8a", 0, 0.25, 0.375], ["Dy", "8b", 0, 0.25, 0.125], ["P", "16e", 0.0376, 0, 0.25], ["S", "32g", 0.0661, 0.0042, 0.8394], ["S", "32g", 0.0878, 0.1134, 0.0033]], "relaxed_in": "r²SCAN", "starting_structure": "a measured one from the Crystallography Open Database"}, "values": {"filled_shells": {"Dy 5d": {"electrons_per_atom": 1.7, "centre_eV": null, "lower_mark_eV": null, "upper_mark_eV": -0.8}, "P 3p": {"electrons_per_atom": 2.8, "centre_eV": null, "lower_mark_eV": null, "upper_mark_eV": -3.9}, "S 3p": {"electrons_per_atom": 4.6, "centre_eV": -2.31, "lower_mark_eV": -5.7, "upper_mark_eV": -0.5}}, "shares_within_0.3_eV_of_the_valence_band_top_percent": {"S 3p": 94, "Dy 5d": 4, "P 3p": 1, "the rest": 2}, "shares_within_0.3_eV_of_the_conduction_band_bottom_percent": {"Dy 5d": 47, "S 3p": 22, "P 3p": 3, "the rest": 28}, "shares_of_the_highest_filled_state_percent": {"S 3p": 97, "Dy 5d": 2, "the rest": 1}, "shares_of_the_lowest_empty_state_percent": {"Dy 5d": 48, "S 3p": 21, "P 3p": 2, "the rest": 28}}, "ground_state": {"method": "r²SCAN", "program": "our DFT code", "energy_above_hull_meV_per_atom": 0, "magnetic_order_without_4f_moments": "none"}, "notes_on_the_results": {"notes": ["Part of Dy 5d lies far down, among the s bands, which pull its lower mark down to −11.7 eV, and can pull its centre too, which comes out at −3.29 eV, so neither is given as a value.", "Part of P 3p lies far down, among the s bands, which pull its lower mark down to −12.9 eV, and can pull its centre too, which comes out at −7.62 eV, so neither is given as a value."]}, "run_times": {"this_property": ["Our DFT code, r²SCAN single point with density of states (48 atoms, 3×3×3 k-mesh, 6×6×6 k-mesh for the density of states): 87 s on 16 vCPUs (AMD EPYC)."]}}